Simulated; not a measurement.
{"formula": "BaMnF4", "space_group": "I4/mcm", "property": "altermagnetism and spin splitting", "method": {"name": "r²SCAN+U (U = 1.7 eV on Mn)", "program": "dft", "known_error": "Its classing of a given order agreed with a second analysis for all 137 antiferromagnets in our tests, and r²SCAN overstated the largest splitting by 40% in the one metal that we set against photoemission (Yang et al., arXiv:2405.12575)."}, "notes": ["These values belong to the calculated collinear order, which may well not be the real one, and another order would have others.", "The remaining notes are on the crystal's structure and ground state.", "In our tests on five chlorides and bromides, the gap in r²SCAN with a U was up to 1.5 eV too narrow. We have tested no fluoride, whose gap may be several eV too narrow.", "r²SCAN+U can choose the wrong magnetic order, or give one to a crystal that really has none."], "caution": "Some of these results are doubtful; see the notes after them.", "values": {"is_altermagnet": true, "largest_spin_moment_within_a_sphere_μB": 4.17, "wave_type": "d", "mean_splitting_in_the_top_1_eV_of_filled_states_eV": 0.06, "mean_splitting_in_the_bottom_1_eV_of_empty_states_eV": 0.077, "largest_splitting_in_those_filled_states_eV": 0.232, "is_clearly_below_other_sorts_of_order": false, "best_other_order_less_best_altermagnet_meV_per_magnetic_atom": -0.1}, "measured": ["Measured on BaMnF4 (Cmc21): ordered moment 4.8 μB (for Mn, neutron diffraction)."], "structure": {"cell": {"a": 5.91, "c": 11.589}, "sites": [["Ba", "4a", 0, 0, 0.25], ["Mn", "4d", 0, 0.5, 0], ["F", "16l", 0.182, 0.682, 0.1184]], "relaxed_in": "r²SCAN+U (U = 1.7 eV on Mn)", "starting_structure": "a calculated one from the Open Quantum Materials Database"}, "ground_state": {"method": "r²SCAN+U", "program": "dft", "energy_above_hull_meV_per_atom": 81, "magnetic_order": "antiferromagnetic"}, "notes_on_the_results": {"notes": ["In the calculated order, spins are opposed in all of the Mn–Mn pairs at 4.18 Å and in all at 5.79 Å. The real crystal's pattern can be another.", "It is an altermagnet, of d-wave type. No translation or inversion takes one spin's atoms to the other's, but a fourfold rotation does. So the two spins' bands are split, with a sign that changes across two surfaces through Γ. Of the orders that were searched, the best that isn't an altermagnet lies within 0.5 meV per Mn of it, which is too close to rank. That compares the best order of each sort on the structure and k-points of the search's rougher runs, and so leaves out what each gains by relaxing. An order that alternates from cell to cell is no altermagnet. For each of the 3 distinct ways to double the cell, the one that is most like this order was also run, with no atom moved from this order's own relaxed structure. The lowest of those, which alternates across the (001) planes, lies within 0.5 meV per Mn of it, which is too close to rank. The energy that is given for the best other order counts the lowest of the doubled cells too.", "The splittings leave out spin–orbit coupling, and are between each band and the same band of the other spin at its k-point. A mean splitting is over a mesh of 1,009 k-points that is skewed to keep off the planes where symmetry allows no splitting. The largest splitting found in the top 1 eV of the filled states is 0.23 eV, between −0.23 and 0.00 eV from the valence top, at the zone-boundary point k = (0.5, 0.5, 0). Bands are paired in order of energy, which understates a splitting where they cross. Here k is in the reciprocal axes of the conventional cell.", "The remaining notes are on the crystal's structure and ground state.", "The crystal lies 81 meV per atom above another structure of this formula, a measured one (COD 2104461) in space group Cmc2_1."]}, "run_times": {"this_property": ["r²SCAN+U single point with band energies (12 atoms, 200 k-points, bands at 504 k-points, spin-polarised): 16 s on 16 vCPUs (AMD EPYC).", "r²SCAN+U single point, 2 runs (spin-polarised): 21 s (12 atoms, 128 k-points) and 32 s (24 atoms, 64 k-points) on 4 vCPUs (Intel Xeon).", "r²SCAN+U single point, 2 runs (24 atoms, 64 k-points, spin-polarised): 21 to 36 s each on 16 vCPUs (Intel Xeon).", "Together these used 23 vCPU-minutes."]}}